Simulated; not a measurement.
{"material": "amorphous Si₅₈C₁₉H₁₆O₇ at 2.481 g/cm³", "nominal_atomic_percent": {"C": 19.0, "H": 16.0, "O": 7.0, "Si": 58.0}, "how_its_cells_were_made": "Learned potentials (NEPs) cooled 6 melts of about 114 atoms (starting temperature 3300 to 3500 K) at 7.2 to 29 K/ps, at the stated density. Of several coolings of each, the amorphous one of lowest energy was annealed by the learned potential PET-MAD. The amorphous ones were 2 from NEP89 and 2 from the NEP fitted to PBEsol. VASP, in r²SCAN+rVV10 without spin, then relaxed each glass's atoms at 0 K. Springs hindered gas molecules from forming while it was hot, and O from bonding to C or H. The density is an input. So fast a quench leaves far more dangling bonds than a real film has, and the composition may really crystallise or unmix.", "cell": "Number 2 of 4. One cell's values scatter about the glass's.", "atoms_in_the_cell": {"C": 21, "H": 18, "O": 8, "Si": 65}, "structure": {"method": "A learned potential's quench, last relaxed in r²SCAN+rVV10 by our DFT code.", "cubic_cell_side_angstrom": 11.418, "positions_angstrom": {"C": [[6.95, 0.33, 10.83], [0.96, 2.48, 0.33], [6.18, 4.02, 10.49], [1.82, 3.68, 3.1], [5.97, 2.42, 7.73], [6.49, 1.28, 0.52], [6.95, 8.27, 0.89], [4.04, 2.97, 0.99], [2.23, 5.41, 0.83], [7.05, 6.73, 0.78], [4.46, 6.45, 10.97], [7.02, 3.91, 1.96], [4.98, 1.55, 8.43], [5.64, 6.02, 3.55], [7.12, 6.69, 9.38], [2.84, 4.09, 9.79], [4.33, 1.77, 9.59], [5.05, 2.75, 3.93], [10.15, 3.8, 2.11], [4.43, 5.43, 2.8], [9.01, 2.49, 11.01]], "H": [[4.07, 2.35, 4.15], [5.75, 1.92, 3.9], [3.05, 4.05, 8.72], [8.13, 10.59, 1.34], [4.77, 0.64, 7.92], [5.86, 5.46, 4.47], [7.0, 7.76, 9.36], [6.8, 10.7, 11.09], [6.65, 8.69, 11.34], [5.37, 3.4, 4.75], [4.4, 0.54, 2.3], [6.66, 1.8, 7.15], [6.37, 0.49, 9.92], [5.43, 3.01, 6.98], [4.57, 7.49, 10.66], [6.99, 0.97, 1.44], [8.19, 6.47, 9.56], [8.09, 6.51, 0.47]], "O": [[6.4, 8.47, 7.17], [4.61, 10.28, 7.0], [7.02, 10.91, 7.88], [7.22, 0.76, 3.29], [5.4, 9.47, 9.4], [5.32, 11.15, 4.61], [3.43, 0.92, 6.01], [3.03, 9.96, 4.9]], "Si": [[3.73, 6.43, 1.32], [9.51, 8.69, 3.3], [2.78, 5.8, 10.47], [9.1, 4.89, 4.77], [2.78, 7.43, 6.8], [3.46, 0.44, 10.54], [5.87, 9.8, 7.88], [7.02, 8.17, 5.66], [2.89, 5.02, 3.94], [3.22, 4.33, 6.2], [11.41, 6.33, 8.51], [3.9, 9.66, 10.12], [1.26, 5.49, 6.75], [1.14, 3.26, 10.02], [0.13, 10.6, 5.53], [1.41, 7.57, 9.84], [3.64, 8.93, 1.09], [10.26, 2.42, 7.24], [6.9, 3.71, 8.76], [10.05, 9.47, 8.47], [0.84, 0.12, 3.47], [0.09, 4.43, 3.25], [10.57, 11.07, 11.32], [8.59, 9.18, 1.17], [1.79, 10.29, 1.64], [2.4, 2.15, 6.34], [8.22, 6.34, 6.26], [2.26, 3.55, 1.31], [4.09, 10.94, 5.61], [8.76, 1.22, 3.67], [6.65, 5.78, 7.84], [3.21, 8.31, 4.68], [10.64, 4.87, 10.08], [10.51, 2.45, 0.9], [11.2, 8.32, 4.94], [10.1, 8.86, 10.81], [1.33, 0.62, 0.03], [10.25, 5.45, 1.15], [5.74, 9.11, 2.12], [0.89, 1.68, 8.14], [4.41, 3.33, 10.59], [4.63, 1.18, 0.98], [7.23, 3.01, 0.29], [9.16, 3.32, 9.26], [7.08, 5.78, 2.35], [1.24, 2.33, 4.29], [11.09, 4.05, 5.59], [2.36, 9.09, 8.44], [6.18, 5.9, 10.76], [8.52, 3.44, 3.05], [10.1, 7.58, 6.99], [5.12, 3.71, 2.35], [10.36, 0.42, 2.13], [5.4, 7.81, 4.03], [0.88, 6.41, 1.61], [9.14, 6.45, 3.06], [0.69, 10.67, 7.85], [6.56, 10.71, 3.64], [9.49, 0.41, 5.85], [1.48, 6.99, 3.87], [4.39, 5.9, 7.42], [0.66, 8.45, 0.5], [8.29, 9.88, 4.88], [8.63, 11.28, 8.09], [8.74, 0.74, 10.35]]}}, "density": {"method": "It's an input.", "g_per_cm3": 2.48}, "pressure": {"method": "The static pressure at that density, in r²SCAN+rVV10 by our DFT code.", "known_error": "It was within 1.5 GPa of VASP's in 19 films. It depends on the quench, and isn't a prediction of a deposited film's stress.", "gpa": 2.4}, "thermal_conductivity": {"method": "Calculated by the harmonic theory of Allen and Feldman, in r²SCAN+rVV10 without spin, by our plane-wave PAW DFT code. That relaxed the cell's atoms again at its volume, to 0.003 eV/Å, and found its force constants by perturbation theory, at 500 eV and the k-point (¼, ¼, ¼). They were interpolated to 4×4×4 wavevectors. The long-ranged forces of the Born charges are left out in this cell, where the filled and empty levels at that k-point, which may be a defect's, lie within 0.5 eV, and the levels there are smeared by 0.05 eV. A mode's diffusivity sums its couplings to the others by the heat flux, and we gave that sum's delta function a Gaussian's standard deviation of 1.3 meV, which is four spacings of the lower half of the modes. The modes have Bose–Einstein statistics, and the structure is frozen at every temperature. Anharmonicity, the long free paths of sound waves, any electrons' heat and a film's interfaces are left out.", "known_error": "It failed its check, and can read far too low. For 17 films of silicon nitride, silicon and carbon at room temperature, it gave a median 0.7 of the measured value, and 0.4 to 1.0 for eight in ten. It told them apart no better than one constant does. Hydrogenated silicon came out at a third of the measured value, and a bulk diamond-like carbon at under a tenth. Three carbon films read 0.8 to 1.5 at room temperature, and 0.4 to 0.9 at 100 K.", "cautions": ["Some of these results are doubtful; see the notes after them."], "at_300_k_w_per_m_k": 0.735, "along_x_y_and_z_at_300_k_w_per_m_k": [0.79, 0.727, 0.689], "by_temperature_w_per_m_k": {"100 K": 0.407, "150 K": 0.556, "200 K": 0.645, "250 K": 0.7, "300 K": 0.735, "400 K": 0.776, "500 K": 0.797, "600 K": 0.809}, "notes_on_the_results": {"cautions": ["In this cell, halving or doubling the Gaussian changes the value at 100 K by 18%."]}}, "notes_on_the_results": {"remarks": ["2 of the 6 melts ended with crystallites or stacked layers, and are left out."]}, "run_times": ["r²SCAN+rVV10 relaxation, perturbation theory and Allen–Feldman sums in our DFT code (112 atoms): 616 s on 16 vCPUs (AMD EPYC)."]}